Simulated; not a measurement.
{"formula": "AgZnNi2F8", "space_group": "C2/m", "property": "magnetic ordering temperature, exchange couplings and magnons", "method": {"name": "r²SCAN+U (U = 2.4 eV on Ni) fit to collinear orders' energies, with a classical Monte Carlo", "program": "The DFT code and UppASD 6.0.2", "known_error": "On oxides and fluorides with a U it was mostly too low, and came within a quarter of the measured ordering temperature for 7 of 9 in our first test but only 1 of 11 in a second, where it gave 0.1 to 2 times the measured one, and it was far too high for a ferromagnetic iodide."}, "notes": ["Those differ slightly, which adds to the error of any difference between the runs, and can by itself fail a check.", "These values belong to the calculated collinear order, which may well not be the real one, and another order would have others.", "The Curie–Weiss temperature is much rougher than an ordering temperature, and can have the wrong sign where couplings compete.", "A coupling's neighbours are the number of such pairs that an atom of its first site has, on average.", "With a U the couplings and magnons may still be too strong. Classical spins order too low, which can hide that in the temperature.", "The remaining notes are on the crystal's structure and ground state.", "r²SCAN+U can choose the wrong magnetic order, or give one to a crystal that really has none."], "caution": "Some of these results are doubtful; see the notes after them.", "structure": {"cell": {"a": 6.753, "b": 6.711, "c": 6.414, "beta": 92.6}, "sites": [["Ag", "2a", 0, 0, 0], ["Zn", "2c", 0, 0, 0.5], ["Ni", "4i", 0.498, 0, 0.2582], ["F", "4g", 0, 0.3171, 0], ["F", "4h", 0, 0.3054, 0.5], ["F", "4i", 0.2022, 0, 0.2612], ["F", "4i", 0.2131, 0, 0.7174]], "relaxed_in": "r²SCAN+U (U = 2.4 eV on Ni)", "starting_structure": "a calculated one from the Alexandria database"}, "values": {"neel_temperature_K": null, "mean_field_temperature_K": 72, "curie_weiss_temperature_K": -76, "model_keeps_the_order": true, "magnon_bandwidth_meV": 66, "fastest_magnon_speed_km_per_s": 1.8, "mean_spins_with_what_they_induce_μB": {"Ag": 1.0, "Ni": 2.0}, "chief_couplings": [{"pair": "Ni–Ni", "distance_Å": 3.1, "neighbours": 1, "spins": "opposed", "J_meV": 0.27}, {"pair": "Ni–Ni", "distance_Å": 3.31, "neighbours": 1, "spins": "parallel", "J_meV": -4.65}, {"pair": "Ni–Ni", "distance_Å": 4.76, "neighbours": 4, "spins": "parallel", "J_meV": -0.08}, {"pair": "Ni–Ni", "distance_Å": 5.61, "neighbours": 2, "spins": "opposed", "J_meV": -0.24}, {"pair": "Ni–Ni", "distance_Å": 5.7, "neighbours": 2, "spins": "parallel", "J_meV": -0.18}, {"pair": "Ni–Ni", "distance_Å": 6.41, "neighbours": 2, "spins": "opposed", "J_meV": 0.12}, {"pair": "Ni–Ni", "distance_Å": 6.71, "neighbours": 2, "spins": "parallel", "J_meV": -0.38}, {"pair": "Ag–Ni", "distance_Å": 3.68, "neighbours": 2, "spins": "opposed", "J_meV": -6.1}, {"pair": "Ag–Ni", "distance_Å": 3.74, "neighbours": 4, "spins": "opposed", "J_meV": -5.08}, {"pair": "Ag–Ni", "distance_Å": 3.84, "neighbours": 2, "spins": "opposed", "J_meV": 0.17}, {"pair": "Ag–Ni", "distance_Å": 5.72, "neighbours": 2, "spins": "parallel", "J_meV": 0.21}, {"pair": "Ag–Ni", "distance_Å": 5.82, "neighbours": 4, "spins": "parallel", "J_meV": 0.07}, {"pair": "Ag–Ni", "distance_Å": 5.95, "neighbours": 2, "spins": "parallel", "J_meV": 0.04}, {"pair": "Ag–Ag", "distance_Å": 4.76, "neighbours": 4, "spins": "parallel", "J_meV": 0.08}, {"pair": "Ag–Ag", "distance_Å": 6.71, "neighbours": 2, "spins": "parallel", "J_meV": -1.88}]}, "ground_state": {"method": "r²SCAN+U", "program": "dft", "energy_above_hull_meV_per_atom": 36, "magnetic_order": "antiferromagnetic", "kind_of_order_is_decided_in_this_method": false}, "notes_on_the_results": {"notes": ["The couplings are from the energies of collinear orders, with the relaxed crystal held. 25 runs were made, in cells of up to 24 atoms, of which 1 is left out, for moments that changed their sizes or directions. The k-meshes have 72 to 147 points.", "They are fitted to E = −Σ J e·e over pairs of unit vectors, so a positive J favours parallel spins. There are 16 couplings, out to 6.7 Å, which take in those of longer bonds. Of the couplings, 1 is too small to tell from none, and taken as none. The fit has no separate term for 2 bonds within that reach. The fit misses the energies by 0.02 meV per spin, where those energies span 21 meV per spin. Divalent silver is like divalent copper, for which KCuF₃ came out over four times too warm, and it has hardly been tested here.", "All of one atom's couplings add up to: Ag +29.5, Ni +10.4 meV. In such a sum each counts as positive where it favours this order. In the model, parallel spins lie 21 meV per spin above this order, with the structure held.", "This order isn't quite stable in the model, but cooling it in UppASD finds nothing that is lower by a thousandth of its energy.", "In a classical Monte Carlo (UppASD) it orders at 32 K, against 72 K in mean field. In one direction the order has next to no stiffness, so the Monte Carlo's figure depends much on the shape of the sample that was simulated, and isn't given as a value.", "The magnons are from linear spin-wave theory without anisotropy. The long waves' speed in the slowest direction couldn't be settled.", "With the same couplings, quantum spins that all had one S would have mean-field and Curie–Weiss temperatures (S + 1)/S times as large as these classical ones. But the model's moments differ in size, and if the real spins do too, no such factor holds.", "The remaining notes are on the crystal's structure and ground state.", "The magnetic order is undecided, since the lowest states are too close to rank with confidence.", "The gap depends on the order: in r²SCAN+U and on the same k-points, another state, with a net moment of 3.0 μB per formula unit, has a gap that is 0.07 eV narrower.", "The crystal has moments on Ag, which has no U, and in our tests on such compounds the gap in r²SCAN+U was typically a third of HSE06's."]}, "run_times": {"this_property": ["r²SCAN+U single point, 19 runs (24 atoms, 72 k-points, spin-polarised): 16 to 40 s each on 16 vCPUs (AMD EPYC), summing to 7.4 min.", "r²SCAN+U single point, 2 runs (12 atoms, 147 k-points, spin-polarised): 27 s each on 4 vCPUs (AMD EPYC).", "r²SCAN+U single point, 4 runs (24 atoms, 72 k-points, spin-polarised): 36 to 62 s each on 16 vCPUs (AMD EPYC), summing to 3.1 min.", "UppASD, classical Heisenberg Monte Carlo temperature scan with the model's ground state and spin waves (6 spins and 66 couplings per cell, supercells of some thousands of spins): 68 s on 16 vCPUs (Intel Xeon).", "Together these used 3.2 vCPU-hours."]}}